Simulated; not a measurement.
{"formula": "AgBi2SbS6", "space_group": "R3", "property": "surface energy and band edges", "of": {"face": "(1 0 -1 4)", "terminations": ["S, with S at 0.70 Å, S at 0.83 Å and AgBi at 1.14 Å beneath it as cut", "S, with S at 1.06 Å and SbS at 1.37 Å beneath it as cut"]}, "method": {"name": "r²SCAN+rVV10 on a slab", "program": "dft"}, "notes": ["The cut parts a slightly buckled plane of atoms, and a face that ends in the whole plane can have very different values.", "The cut breaks 5.8 Bi–S (2.75 to 2.90 Å), 1.5 Ag–S (2.45 Å) and 1.5 Sb–S (2.56 Å) bonds per nm², for the two new faces together.", "The slab's two sides differ, so its energy and stress are their means, and any pair of numbers is in the order of the terminations.", "The slab is bare and stoichiometric. A learned potential (PET-OMat) chose its cut.", "The values leave out spin–orbit coupling.", "The remaining notes are on the crystal's structure and ground state.", "r²SCAN+rVV10 puts Cu's and Ag's filled d levels too high, so such a compound's gap is typically 0.6 to 1.1 eV too narrow, and can close."], "caution": "Some of these results are doubtful; see the notes after them.", "structure": {"cell": {"a": 6.931, "c": 17.429}, "sites": [["Ag", "3a", 0, 0, 0], ["Bi", "3a", 0, 0, 0.2288], ["Bi", "3a", 0, 0, 0.7499], ["Sb", "3a", 0, 0, 0.4355], ["S", "9b", 0.0057, 0.4038, 0.1815], ["S", "9b", 0.0588, 0.6799, 0.0072]], "relaxed_in": "r²SCAN+rVV10", "starting_structure": "a calculated one from the Alexandria database", "slab": {"atoms": 50, "thickness_A": 17.6, "surface_cell": {"a": 6.93, "b": 9.89, "gamma": 90.0}}}, "values": {"mean_surface_energy_J_per_m2": null, "ionisation_energy_eV": null, "electron_affinity_eV": null}, "ground_state": {"method": "r²SCAN+rVV10", "program": "dft", "energy_above_hull_meV_per_atom": 69, "magnetic_order": "none"}, "notes_on_the_results": {"notes": ["As cut, the slab has an electric field inside, from a polar cut or from charge that passes between its sides, and it wasn't relaxed. Another termination of this face needn't have one. Such a field tilts a slab's levels, and makes its energy depend on its thickness. So its figures are unreliable, and none is given as a value."], "on_the_method": {"known_error": "None applies, since it gives no value."}}, "run_times": {"this_property": ["The learned potential PET-OMat, first guess at the structure, which DFT may not use (10 atoms): 11 s on 4 vCPUs (Intel Xeon).", "The learned potential PET-OMat, screening and relaxations of candidate slabs, 4 runs (at most 128 atoms): from 65 s (1 face) to 7.3 min (14 faces) on 16 vCPUs, summing to 11 min.", "r²SCAN+rVV10 single point, 27 runs: from 12 s (30 atoms, 9 k-points, cell with vacuum) to 6.6 min (50 atoms, 64 k-points, cell with vacuum) on 16 vCPUs, summing to 47 min.", "r²SCAN+rVV10 single point, 4 runs (10 atoms): from 21 s to 38 s (both of those: 150 k-points) on 4 vCPUs (AMD EPYC), summing to 2.2 min.", "r²SCAN+rVV10 relaxation in a fixed cell, 5 runs (cell with vacuum): from 57 s (30 atoms, 16 k-points, 8 steps) to 6.0 min (50 atoms, 16 k-points, 8 steps) on 16 vCPUs (Intel Xeon), summing to 13 min.", "r²SCAN+rVV10 single point with band energies, 2 runs (bands at 20 k-points, cell with vacuum): 74 s (40 atoms, 20 k-points) and 2.6 min (50 atoms, 64 k-points) on 16 vCPUs (Intel Xeon).", "r²SCAN+rVV10 single point with band energies, 2 runs (10 atoms, bands at 1 k-point): 13 s (4×4×4 k-mesh) and 14 s (98 k-points) on 4 vCPUs (AMD EPYC).", "HSE06 single point with band energies (10 atoms, 4×4×4 k-mesh, bands at 2 k-points): 36 s on 16 vCPUs (AMD EPYC).", "HSE06 single point, 3 runs: from 18 s (10 atoms, 4×4×4 k-mesh) to 99 s (30 atoms, 9 k-points, cell with vacuum) on 16 vCPUs, summing to 3.6 min.", "Together these used 21 vCPU-hours.", "These runs were for 8 cuts of its faces together."]}}